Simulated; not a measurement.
{"material": "amorphous Ca₀.₉Mg₀.₁O₁ on Ga₂AsSb", "family": "amorphous insulators on silicon, germanium and other cubic channels", "design": {"channel": "Ga2AsSb", "host": "Ca", "guest": "Mg", "share": 0.1, "nitrogen": 0}, "what": "one periodic stack of amorphous Ca₀.₉Mg₀.₁O₁ and Ga₂AsSb(001), with two interfaces", "formula": "Ca71Ga48Mg8As20O91Sb20", "method": "A stack is periodic, with two abrupt interfaces on Ga₂AsSb(001), and has no native oxide, interlayer, hydrogen or fixed charge. Both of the channel's faces end in Ga. The insulator has just enough extra anions to take the electrons of the faces' cut bonds. The channel is an unstrained, ordered cell of eight atoms, and not a random alloy. The insulator was melted and quenched between the faces by the learned potential PET-MAD, with every mass set to 25 u, under restraints that keep the channel whole, its back bonds free of anions, the anions apart and the film unpolarised. Then r²SCAN relaxed it for up to about eight steps at one k-point, with the channel's inner planes held, and lined up the two sides by the potentials at their atoms. The insulator's edges are medians over 6 cells of the glass alone, which PET-MAD quenched and r²SCAN relaxed. They are from PBE0 with 1/ε∞ of exact exchange, in one snapshot of PET-MAD's zero-point and 300 K vibrations. The channel's edges are HSE06's at r²SCAN's lattice, with the valence edge raised as spin–orbit coupling raises r²SCAN's. The code is our DFT code, but for the channel's lattice and spin–orbit shift and the glass's ε∞, which are VASP's.", "check_against_measurements": {"summary": "This method failed its check, against internal photoemission from one group on 12 channels and photoemission from seven groups on silicon. Between channels, a change in the insulator's conduction edge over the channel's valence edge was 0.68 eV off (root mean square), where 0.5 was allowed and predicting no change gives 0.70. A change of insulator was 0.69 eV off for electrons, against 0.64, and 0.87 for holes, against 0.92. Without silica, both were about twice as far off as predicting no change. Against internal photoemission, the conduction edges of insulators other than silica lay 0.5 eV too low on silicon, on average, and 0.5 eV too high on germanium. Barriers for holes were 0.7 eV too high on average, and Al₂O₃'s and HfO₂'s on silicon 0.9 to 2.3 eV too high. Nine of the alloy channels weren't compared, SiGe among them. The channel's gap, which the barrier for electrons subtracts, is unchecked, as are the density, the permittivity and the bonds.", "properties": {}}, "caveats": ["The potential feels no long-range field, and it sets where the ions near the interface end up, and so the interface's dipole. Melting eight pairs again in r²SCAN moved their mean barriers by up to 0.7 eV, and the standard errors leave that out.", "A stack has a gap if r²SCAN gives it over 0.3 eV at its one k-point. The others are averaged in, and the mean is unsound if they are the majority.", "By our own rule, a cell is partly crystallised if its cations' strongest Bragg peak is over half a perfect crystal's. Glassy ones have 0.15 to 0.4 of it, and some lie between.", "The hybrid's gaps of these glasses can miss those of real films by about 2 eV either way. Silica's is 9.9 eV against a measured 8.9 (Afanas'ev and Stesmans, 2000)."], "this_stack": {"electron_barrier_ev": 1.682, "hole_barrier_ev": 2.728, "r2scan_gap_at_one_k_point_ev": 1.32}, "mean_of_all_stacks": {"electron_barrier_ev": 1.734, "hole_barrier_ev": 2.673, "percent_with_a_gap": 100.0}, "partly_crystallised": false, "strongest_bragg_peak_of_the_cations": 0.23, "mean_atom_of_the_channel_faces": {"bonds_to_insulator_anions": 1.938, "bonds_to_insulator_cations": 0.0, "bonds_along_the_face": 0.0, "share_with_under_four_bonds": 0.062}, "largest_force_left_ev_angstrom": 0.036, "quench_ps": 14.1, "structure_from_learned_potential": {"lattice_angstrom": [[11.814, 0.0, 0.0], [0.0, 11.814, 0.0], [0.0, 0.0, 37.906]], "sites_fractional": [["Ga", 0.9936, 0.9755, 0.3906], ["Ga", 0.2843, 0.2933, 0.3898], ["Ga", 0.9946, 0.4732, 0.3936], ["Ga", 0.2629, 0.7813, 0.3863], ["Ga", 0.4933, 0.9708, 0.3969], ["Ga", 0.7827, 0.2622, 0.394], ["Ga", 0.5027, 0.4805, 0.3871], ["Ga", 0.7736, 0.7859, 0.3884], ["As", 0.1325, 0.3801, 0.351], ["Sb", 0.3858, 0.1254, 0.3549], ["As", 0.1286, 0.882, 0.3488], ["Sb", 0.3832, 0.6304, 0.3507], ["As", 0.6363, 0.367, 0.3522], ["Sb", 0.8812, 0.1213, 0.3513], ["As", 0.6282, 0.8819, 0.351], ["Sb", 0.8803, 0.6235, 0.3546], ["Ga", 0.0141, 0.2515, 0.3125], ["Ga", 0.2464, 0.0091, 0.3121], ["Ga", 0.0106, 0.7481, 0.3125], ["Ga", 0.2435, 0.5058, 0.3119], ["Ga", 0.5151, 0.2493, 0.3128], ["Ga", 0.7412, 0.005, 0.3114], ["Ga", 0.515, 0.7538, 0.3115], ["Ga", 0.7427, 0.502, 0.3133], ["As", 0.125, 0.125, 0.2727], ["Sb", 0.375, 0.375, 0.2727], ["As", 0.125, 0.625, 0.2727], ["Sb", 0.375, 0.875, 0.2727], ["As", 0.625, 0.125, 0.2727], ["Sb", 0.875, 0.375, 0.2727], ["As", 0.625, 0.625, 0.2727], ["Sb", 0.875, 0.875, 0.2727], ["Ga", 0.0087, 0.0, 0.2337], ["Ga", 0.2413, 0.25, 0.2337], ["Ga", 0.0087, 0.5, 0.2337], ["Ga", 0.2413, 0.75, 0.2337], ["Ga", 0.5087, 0.0, 0.2337], ["Ga", 0.7413, 0.25, 0.2337], ["Ga", 0.5087, 0.5, 0.2337], ["Ga", 0.7413, 0.75, 0.2337], ["As", 0.125, 0.375, 0.1948], ["Sb", 0.375, 0.125, 0.1948], ["As", 0.125, 0.875, 0.1948], ["Sb", 0.375, 0.625, 0.1948], ["As", 0.625, 0.375, 0.1948], ["Sb", 0.875, 0.125, 0.1948], ["As", 0.625, 0.875, 0.1948], ["Sb", 0.875, 0.625, 0.1948], ["Ga", 0.0087, 0.25, 0.1558], ["Ga", 0.2413, 0.0, 0.1558], ["Ga", 0.0087, 0.75, 0.1558], ["Ga", 0.2413, 0.5, 0.1558], ["Ga", 0.5087, 0.25, 0.1558], ["Ga", 0.7413, 0.0, 0.1558], ["Ga", 0.5087, 0.75, 0.1558], ["Ga", 0.7413, 0.5, 0.1558], ["As", 0.125, 0.125, 0.1169], ["Sb", 0.375, 0.375, 0.1169], ["As", 0.125, 0.625, 0.1169], ["Sb", 0.375, 0.875, 0.1169], ["As", 0.625, 0.125, 0.1169], ["Sb", 0.875, 0.375, 0.1169], ["As", 0.625, 0.625, 0.1169], ["Sb", 0.875, 0.875, 0.1169], ["Ga", 0.0122, 0.9968, 0.0779], ["Ga", 0.2335, 0.2556, 0.0788], ["Ga", 0.9949, 0.5181, 0.0775], ["Ga", 0.2464, 0.7422, 0.0767], ["Ga", 0.5016, 0.0102, 0.0791], ["Ga", 0.7393, 0.2495, 0.0776], ["Ga", 0.5109, 0.498, 0.076], ["Ga", 0.7462, 0.7447, 0.0761], ["As", 0.1153, 0.39, 0.0421], ["Sb", 0.3719, 0.1415, 0.0398], ["As", 0.1278, 0.8701, 0.0394], ["Sb", 0.3739, 0.6143, 0.0344], ["As", 0.6294, 0.374, 0.0367], ["Sb", 0.8719, 0.1157, 0.0387], ["As", 0.619, 0.8779, 0.044], ["Sb", 0.8825, 0.6414, 0.0286], ["Ga", 0.9552, 0.2998, 0.0145], ["Ga", 0.2633, 0.984, 0.0065], ["Ga", 0.0578, 0.7556, 0.9869], ["Ga", 0.2151, 0.5043, 0.9949], ["Ga", 0.517, 0.2422, 0.9969], ["Ga", 0.711, 0.0081, 0.0036], ["Ga", 0.4849, 0.7869, 0.0045], ["Ga", 0.7618, 0.4801, 0.9957], ["Mg", 0.0447, 0.3199, 0.6468], ["O", 0.8139, 0.4641, 0.7142], ["O", 0.24, 0.4836, 0.5997], ["Ca", 0.9145, 0.4537, 0.4934], ["Ca", 0.4791, 0.8873, 0.624], ["O", 0.3786, 0.4058, 0.407], ["O", 0.2553, 0.1858, 0.5603], ["Ca", 0.5636, 0.3136, 0.6394], ["O", 0.8529, 0.9597, 0.6922], ["O", 0.0969, 0.3609, 0.6989], ["Ca", 0.0517, 0.4966, 0.5905], ["Ca", 0.3146, 0.3524, 0.7245], ["Ca", 0.6158, 0.4483, 0.7141], ["O", 0.0559, 0.8467, 0.9482], ["Ca", 0.7432, 0.8273, 0.618], ["Ca", 0.7645, 0.6478, 0.5392], ["O", 0.8552, 0.7229, 0.6539], ["O", 0.0584, 0.9238, 0.637], ["Ca", 0.4185, 0.9954, 0.9423], ["O", 0.8742, 0.9475, 0.7786], ["O", 0.6006, 0.0149, 0.7293], ["Ca", 0.6083, 0.3459, 0.4523], ["O", 0.1507, 0.6336, 0.9728], ["O", 0.9986, 0.1651, 0.6569], ["Ca", 0.7404, 0.964, 0.4467], ["O", 0.2181, 0.3975, 0.961], ["O", 0.8844, 0.6457, 0.4885], ["O", 0.3624, 0.9325, 0.6786], ["O", 0.4706, 0.5412, 0.5512], ["O", 0.8565, 0.6592, 0.8167], ["O", 0.7909, 0.917, 0.88], ["O", 0.3818, 0.5965, 0.8036], ["Mg", 0.4564, 0.6401, 0.5106], ["O", 0.3653, 0.5391, 0.7031], ["Ca", 0.9919, 0.7637, 0.6134], ["Ca", 0.2384, 0.8436, 0.6426], ["Ca", 0.0244, 0.5587, 0.7207], ["Ca", 0.2038, 0.3302, 0.8418], ["Ca", 0.0061, 0.712, 0.4438], ["O", 0.843, 0.1794, 0.5548], ["O", 0.6323, 0.6411, 0.7338], ["Ca", 0.3749, 0.1146, 0.6616], ["Ca", 0.3629, 0.3707, 0.9177], ["O", 0.6481, 0.3133, 0.5877], ["Ca", 0.757, 0.789, 0.7042], ["O", 0.0692, 0.0214, 0.5484], ["O", 0.1306, 0.6947, 0.7578], ["O", 0.9181, 0.4205, 0.6366], ["Ca", 0.8409, 0.3423, 0.5848], ["Ca", 0.3141, 0.7305, 0.9451], ["O", 0.1511, 0.5274, 0.8525], ["O", 0.7363, 0.2043, 0.436], ["O", 0.701, 0.5048, 0.9526], ["Mg", 0.2561, 0.3223, 0.5934], ["Ca", 0.6751, 0.12, 0.5823], ["Ca", 0.6826, 0.0532, 0.6726], ["Ca", 0.4258, 0.4115, 0.7995], ["O", 0.0195, 0.256, 0.8238], ["Ca", 0.3416, 0.5732, 0.8612], ["O", 0.903, 0.4993, 0.553], ["O", 0.6098, 0.7009, 0.5018], ["O", 0.1487, 0.6947, 0.6751], ["Ca", 0.0692, 0.2164, 0.5407], ["Ca", 0.0309, 0.9861, 0.4862], ["Ca", 0.7168, 0.6084, 0.4615], ["O", 0.9818, 0.2678, 0.4905], ["O", 0.6935, 0.7731, 0.4291], ["O", 0.3058, 0.9869, 0.6053], ["O", 0.0884, 0.8096, 0.488], ["Mg", 0.7138, 0.0615, 0.8654], ["O", 0.0576, 0.0798, 0.9143], ["O", 0.9949, 0.4942, 0.7769], ["O", 0.5949, 0.1045, 0.9904], ["Ca", 0.507, 0.7104, 0.7773], ["Ca", 0.9729, 0.7775, 0.7823], ["O", 0.8984, 0.3589, 0.4079], ["O", 0.8921, 0.8722, 0.4102], ["Ca", 0.8005, 0.3739, 0.9224], ["O", 0.242, 0.376, 0.7806], ["O", 0.5811, 0.5336, 0.4251], ["O", 0.5657, 0.0065, 0.9002], ["O", 0.0595, 0.0446, 0.4289], ["Ca", 0.5452, 0.845, 0.5373], ["Ca", 0.6132, 0.1944, 0.7467], ["O", 0.0904, 0.9705, 0.7249], ["Ca", 0.5086, 0.6599, 0.6847], ["O", 0.3724, 0.5685, 0.9194], ["O", 0.7867, 0.187, 0.8973], ["Ca", 0.2733, 0.8029, 0.4749], ["Ca", 0.8906, 0.1283, 0.8014], ["O", 0.0561, 0.5121, 0.4364], ["Ca", 0.4186, 0.1358, 0.5832], ["O", 0.3747, 0.6389, 0.4663], ["Ca", 0.7347, 0.7654, 0.8474], ["O", 0.3808, 0.3902, 0.8571], ["Ca", 0.2534, 0.5387, 0.4352], ["O", 0.3635, 0.876, 0.989], ["O", 0.2894, 0.1579, 0.7128], ["Ca", 0.0545, 0.3237, 0.7685], ["Ca", 0.2732, 0.6968, 0.7233], ["Mg", 0.501, 0.9042, 0.7071], ["O", 0.796, 0.01, 0.6159], ["O", 0.8724, 0.3665, 0.9805], ["O", 0.3135, 0.8816, 0.9078], ["Ca", 0.5092, 0.7185, 0.4331], ["O", 0.722, 0.4349, 0.4926], ["O", 0.3643, 0.7805, 0.531], ["Ca", 0.9862, 0.23, 0.8814], ["Ca", 0.2511, 0.0511, 0.4303], ["Ca", 0.7996, 0.543, 0.6597], ["O", 0.6744, 0.2491, 0.6914], ["O", 0.1875, 0.7179, 0.4227], ["O", 0.5302, 0.7638, 0.9591], ["Ca", 0.9123, 0.9685, 0.9238], ["Ca", 0.5281, 0.6004, 0.6034], ["O", 0.1109, 0.6794, 0.5779], ["O", 0.53, 0.0313, 0.5462], ["O", 0.5972, 0.768, 0.5881], ["Ca", 0.2647, 0.5547, 0.6528], ["Ca", 0.5833, 0.389, 0.5354], ["Ca", 0.2783, 0.9753, 0.7317], ["Ca", 0.0344, 0.2442, 0.4361], ["O", 0.5954, 0.7266, 0.8865], ["Ca", 0.1886, 0.5607, 0.7935], ["O", 0.4105, 0.8145, 0.7391], ["Ca", 0.131, 0.0841, 0.6051], ["O", 0.6012, 0.8381, 0.6699], ["O", 0.2203, 0.2368, 0.4293], ["Mg", 0.9252, 0.0197, 0.6488], ["O", 0.7616, 0.9759, 0.9597], ["O", 0.841, 0.0064, 0.4944], ["O", 0.706, 0.1095, 0.8143], ["O", 0.372, 0.8711, 0.4107], ["O", 0.1708, 0.3025, 0.8987], ["Ca", 0.6657, 0.8565, 0.9246], ["Ca", 0.1105, 0.4795, 0.9122], ["Ca", 0.6475, 0.1408, 0.9343], ["O", 0.5855, 0.8348, 0.8156], ["Ca", 0.2948, 0.6444, 0.5716], ["O", 0.2438, 0.0517, 0.9626], ["Ca", 0.1535, 0.2109, 0.9485], ["O", 0.5486, 0.0004, 0.4405], ["Ca", 0.4705, 0.0903, 0.491], ["Ca", 0.8826, 0.9892, 0.5554], ["O", 0.3758, 0.271, 0.6268], ["Ca", 0.8026, 0.1964, 0.4966], ["Ca", 0.2584, 0.9685, 0.5424], ["O", 0.5052, 0.3433, 0.7502], ["Ca", 0.5576, 0.6038, 0.929], ["O", 0.9028, 0.7103, 0.7322], ["Ca", 0.0157, 0.8202, 0.694], ["Ca", 0.1019, 0.1586, 0.7058], ["O", 0.5464, 0.088, 0.6312], ["Mg", 0.9291, 0.0125, 0.7349], ["O", 0.2874, 0.0016, 0.4845], ["O", 0.3799, 0.6986, 0.6294], ["Ca", 0.96, 0.5059, 0.8369], ["O", 0.8651, 0.7897, 0.5679], ["O", 0.4946, 0.265, 0.9496], ["O", 0.5416, 0.2576, 0.4973], ["O", 0.6025, 0.5146, 0.6549], ["Ca", 0.681, 0.9561, 0.7824], ["Ca", 0.807, 0.5789, 0.7626], ["O", 0.9359, 0.1805, 0.7436], ["Ca", 0.4804, 0.8648, 0.8658], ["Mg", 0.1665, 0.9563, 0.9259], ["Ca", 0.005, 0.7181, 0.5307], ["Ca", 0.863, 0.2924, 0.6965], ["O", 0.942, 0.4241, 0.8917], ["O", 0.0859, 0.2969, 0.5966]]}, "structure_after_r2scan": {"lattice_angstrom": [[11.814, 0.0, 0.0], [0.0, 11.814, 0.0], [0.0, 0.0, 37.906]], "sites_fractional": [["Ga", 0.9881, 0.9707, 0.3898], ["Ga", 0.2805, 0.2864, 0.3896], ["Ga", 0.9899, 0.4678, 0.3933], ["Ga", 0.2581, 0.7751, 0.3854], ["Ga", 0.4861, 0.9623, 0.3962], ["Ga", 0.7755, 0.2622, 0.3926], ["Ga", 0.4964, 0.4771, 0.3866], ["Ga", 0.7706, 0.7809, 0.3866], ["As", 0.1308, 0.3775, 0.3508], ["Sb", 0.3852, 0.1219, 0.3547], ["As", 0.1261, 0.8801, 0.3483], ["Sb", 0.381, 0.6278, 0.3498], ["As", 0.6328, 0.3665, 0.3514], ["Sb", 0.8784, 0.1199, 0.351], ["As", 0.6264, 0.8803, 0.3503], ["Sb", 0.8794, 0.6196, 0.3539], ["Ga", 0.0127, 0.2494, 0.3125], ["Ga", 0.2449, 0.0076, 0.3121], ["Ga", 0.0096, 0.7465, 0.3122], ["Ga", 0.2413, 0.5035, 0.3116], ["Ga", 0.5137, 0.2474, 0.3125], ["Ga", 0.7398, 0.0042, 0.3111], ["Ga", 0.5144, 0.7524, 0.3111], ["Ga", 0.7404, 0.5002, 0.3128], ["As", 0.125, 0.125, 0.2727], ["Sb", 0.375, 0.375, 0.2727], ["As", 0.125, 0.625, 0.2727], ["Sb", 0.375, 0.875, 0.2727], ["As", 0.625, 0.125, 0.2727], ["Sb", 0.875, 0.375, 0.2727], ["As", 0.625, 0.625, 0.2727], ["Sb", 0.875, 0.875, 0.2727], ["Ga", 0.0087, 0.0, 0.2337], ["Ga", 0.2413, 0.25, 0.2337], ["Ga", 0.0087, 0.5, 0.2337], ["Ga", 0.2413, 0.75, 0.2337], ["Ga", 0.5087, 0.0, 0.2337], ["Ga", 0.7413, 0.25, 0.2337], ["Ga", 0.5087, 0.5, 0.2337], ["Ga", 0.7413, 0.75, 0.2337], ["As", 0.125, 0.375, 0.1948], ["Sb", 0.375, 0.125, 0.1948], ["As", 0.125, 0.875, 0.1948], ["Sb", 0.375, 0.625, 0.1948], ["As", 0.625, 0.375, 0.1948], ["Sb", 0.875, 0.125, 0.1948], ["As", 0.625, 0.875, 0.1948], ["Sb", 0.875, 0.625, 0.1948], ["Ga", 0.0087, 0.25, 0.1558], ["Ga", 0.2413, 0.0, 0.1558], ["Ga", 0.0087, 0.75, 0.1558], ["Ga", 0.2413, 0.5, 0.1558], ["Ga", 0.5087, 0.25, 0.1558], ["Ga", 0.7413, 0.0, 0.1558], ["Ga", 0.5087, 0.75, 0.1558], ["Ga", 0.7413, 0.5, 0.1558], ["As", 0.125, 0.125, 0.1169], ["Sb", 0.375, 0.375, 0.1169], ["As", 0.125, 0.625, 0.1169], ["Sb", 0.375, 0.875, 0.1169], ["As", 0.625, 0.125, 0.1169], ["Sb", 0.875, 0.375, 0.1169], ["As", 0.625, 0.625, 0.1169], ["Sb", 0.875, 0.875, 0.1169], ["Ga", 0.012, 0.9965, 0.0779], ["Ga", 0.2337, 0.2546, 0.079], ["Ga", 0.994, 0.5186, 0.0774], ["Ga", 0.2467, 0.741, 0.0765], ["Ga", 0.5019, 0.0097, 0.0791], ["Ga", 0.7404, 0.2486, 0.0774], ["Ga", 0.5119, 0.4958, 0.0761], ["Ga", 0.7454, 0.7452, 0.0763], ["As", 0.1143, 0.3879, 0.0427], ["Sb", 0.3692, 0.1376, 0.0397], ["As", 0.1246, 0.8665, 0.0397], ["Sb", 0.3725, 0.608, 0.0345], ["As", 0.6276, 0.3696, 0.0366], ["Sb", 0.8717, 0.1133, 0.0377], ["As", 0.6159, 0.8742, 0.0442], ["Sb", 0.8784, 0.639, 0.0283], ["Ga", 0.9543, 0.2993, 0.0143], ["Ga", 0.2627, 0.9765, 0.0068], ["Ga", 0.054, 0.7482, 0.988], ["Ga", 0.2114, 0.4975, 0.9952], ["Ga", 0.5136, 0.2374, 0.9967], ["Ga", 0.7075, 0.0045, 0.0039], ["Ga", 0.4833, 0.7786, 0.0044], ["Ga", 0.7576, 0.4771, 0.9954], ["Mg", 0.0148, 0.3125, 0.6482], ["O", 0.7967, 0.4367, 0.7148], ["O", 0.2194, 0.4657, 0.5956], ["Ca", 0.9019, 0.4424, 0.4919], ["Ca", 0.4565, 0.8645, 0.622], ["O", 0.3769, 0.3967, 0.4069], ["O", 0.2289, 0.1696, 0.5589], ["Ca", 0.5362, 0.3008, 0.638], ["O", 0.8298, 0.9487, 0.692], ["O", 0.0965, 0.352, 0.6962], ["Ca", 0.0313, 0.485, 0.5882], ["Ca", 0.2882, 0.3591, 0.7221], ["Ca", 0.6013, 0.4281, 0.7139], ["O", 0.0583, 0.8398, 0.9494], ["Ca", 0.7228, 0.8126, 0.6167], ["Ca", 0.7536, 0.6281, 0.5365], ["O", 0.8313, 0.7124, 0.6536], ["O", 0.0317, 0.9164, 0.6341], ["Ca", 0.4234, 0.9733, 0.9438], ["O", 0.8595, 0.9293, 0.7759], ["O", 0.5716, 0.9963, 0.727], ["Ca", 0.5984, 0.3422, 0.4514], ["O", 0.1457, 0.6259, 0.9736], ["O", 0.9532, 0.165, 0.6632], ["Ca", 0.7304, 0.9514, 0.4448], ["O", 0.215, 0.3913, 0.9611], ["O", 0.8778, 0.6374, 0.4881], ["O", 0.334, 0.9062, 0.6767], ["O", 0.4598, 0.5263, 0.5489], ["O", 0.8429, 0.6486, 0.815], ["O", 0.7981, 0.9035, 0.8825], ["O", 0.37, 0.5888, 0.8034], ["Mg", 0.4436, 0.6261, 0.5086], ["O", 0.3339, 0.5361, 0.6997], ["Ca", 0.9704, 0.7456, 0.6136], ["Ca", 0.2111, 0.8263, 0.6376], ["Ca", 0.0109, 0.5401, 0.7201], ["Ca", 0.1967, 0.3236, 0.8423], ["Ca", 0.9991, 0.7037, 0.443], ["O", 0.8262, 0.1661, 0.5542], ["O", 0.6141, 0.6251, 0.7323], ["Ca", 0.3467, 0.088, 0.6562], ["Ca", 0.3604, 0.366, 0.9177], ["O", 0.6302, 0.2998, 0.5877], ["Ca", 0.7335, 0.7761, 0.7046], ["O", 0.0467, 0.0045, 0.5453], ["O", 0.1131, 0.6788, 0.7537], ["O", 0.9087, 0.4296, 0.6332], ["Ca", 0.8242, 0.3271, 0.586], ["Ca", 0.3048, 0.7214, 0.9456], ["O", 0.1423, 0.5204, 0.8518], ["O", 0.724, 0.2055, 0.4339], ["O", 0.6959, 0.5003, 0.9523], ["Mg", 0.229, 0.3031, 0.593], ["Ca", 0.6535, 0.1073, 0.5817], ["Ca", 0.656, 0.0321, 0.6709], ["Ca", 0.4128, 0.4048, 0.7984], ["O", 0.0201, 0.2341, 0.8251], ["Ca", 0.3322, 0.5677, 0.8608], ["O", 0.8833, 0.4777, 0.5512], ["O", 0.5925, 0.6949, 0.4971], ["O", 0.119, 0.6838, 0.6694], ["Ca", 0.0383, 0.2022, 0.5402], ["Ca", 0.0105, 0.9795, 0.484], ["Ca", 0.7116, 0.6033, 0.459], ["O", 0.9626, 0.2547, 0.4892], ["O", 0.6884, 0.7649, 0.4267], ["O", 0.283, 0.971, 0.6026], ["O", 0.0798, 0.8064, 0.4865], ["Mg", 0.7195, 0.0472, 0.8699], ["O", 0.0602, 0.0725, 0.9153], ["O", 0.9801, 0.4813, 0.7773], ["O", 0.5878, 0.097, 0.9908], ["Ca", 0.4913, 0.7057, 0.7767], ["Ca", 0.9552, 0.7603, 0.7791], ["O", 0.8922, 0.3558, 0.4075], ["O", 0.8874, 0.8668, 0.4094], ["Ca", 0.7979, 0.3654, 0.9234], ["O", 0.2269, 0.3698, 0.7801], ["O", 0.5748, 0.5281, 0.4245], ["O", 0.5693, 0.9949, 0.9011], ["O", 0.0523, 0.0402, 0.4283], ["Ca", 0.5296, 0.8309, 0.5359], ["Ca", 0.4969, 0.1697, 0.7287], ["O", 0.0753, 0.9601, 0.7208], ["Ca", 0.4898, 0.6381, 0.6834], ["O", 0.3677, 0.5638, 0.9188], ["O", 0.7903, 0.1755, 0.9013], ["Ca", 0.2634, 0.7931, 0.4725], ["Ca", 0.891, 0.1032, 0.8033], ["O", 0.0489, 0.5047, 0.4366], ["Ca", 0.3952, 0.1188, 0.5807], ["O", 0.3621, 0.6274, 0.4646], ["Ca", 0.7303, 0.766, 0.845], ["O", 0.3729, 0.3855, 0.8565], ["Ca", 0.2446, 0.5299, 0.4323], ["O", 0.3574, 0.8629, 0.9902], ["O", 0.2993, 0.143, 0.7129], ["Ca", 0.0413, 0.3099, 0.7716], ["Ca", 0.2494, 0.6969, 0.7172], ["Mg", 0.4758, 0.8827, 0.7053], ["O", 0.772, 0.9974, 0.6153], ["O", 0.8712, 0.3673, 0.9809], ["O", 0.312, 0.8709, 0.9076], ["Ca", 0.504, 0.7138, 0.4354], ["O", 0.7079, 0.4369, 0.492], ["O", 0.3486, 0.7655, 0.5294], ["Ca", 0.984, 0.2195, 0.8827], ["Ca", 0.2435, 0.0446, 0.43], ["Ca", 0.7834, 0.5299, 0.6619], ["O", 0.6316, 0.2309, 0.6888], ["O", 0.1779, 0.7105, 0.4206], ["O", 0.527, 0.7637, 0.9583], ["Ca", 0.9135, 0.9638, 0.9264], ["Ca", 0.5114, 0.5842, 0.6019], ["O", 0.0948, 0.6708, 0.5771], ["O", 0.5137, 0.0169, 0.5453], ["O", 0.5768, 0.7526, 0.5868], ["Ca", 0.2366, 0.5419, 0.6492], ["Ca", 0.5751, 0.3757, 0.5348], ["Ca", 0.2598, 0.9595, 0.7305], ["Ca", 0.0258, 0.2389, 0.4354], ["O", 0.5955, 0.7219, 0.8854], ["Ca", 0.1782, 0.5544, 0.7922], ["O", 0.3851, 0.8054, 0.7402], ["Ca", 0.1106, 0.066, 0.6002], ["O", 0.5778, 0.8193, 0.6686], ["O", 0.2128, 0.2307, 0.4285], ["Mg", 0.9008, 0.0129, 0.6488], ["O", 0.758, 0.9701, 0.9604], ["O", 0.8226, 0.9951, 0.4935], ["O", 0.7172, 0.0878, 0.8209], ["O", 0.3651, 0.8644, 0.4103], ["O", 0.1677, 0.2961, 0.899], ["Ca", 0.6718, 0.8447, 0.9251], ["Ca", 0.1046, 0.4705, 0.9123], ["Ca", 0.6424, 0.134, 0.9351], ["O", 0.5756, 0.8323, 0.8139], ["Ca", 0.2778, 0.6275, 0.569], ["O", 0.2489, 0.0421, 0.9624], ["Ca", 0.1582, 0.2014, 0.9486], ["O", 0.5421, 0.9884, 0.44], ["Ca", 0.4668, 0.0769, 0.4898], ["Ca", 0.86, 0.9745, 0.5543], ["O", 0.35, 0.2504, 0.6251], ["Ca", 0.7775, 0.1855, 0.4955], ["Ca", 0.2387, 0.9504, 0.5389], ["O", 0.4721, 0.3423, 0.7464], ["Ca", 0.5535, 0.6008, 0.9282], ["O", 0.8827, 0.6885, 0.7295], ["Ca", 0.9891, 0.8061, 0.6915], ["Ca", 0.0887, 0.1524, 0.705], ["O", 0.519, 0.0653, 0.6293], ["Mg", 0.9159, 0.0004, 0.7334], ["O", 0.2851, 0.9906, 0.4833], ["O", 0.3573, 0.681, 0.6257], ["Ca", 0.9498, 0.5035, 0.8375], ["O", 0.8464, 0.7747, 0.567], ["O", 0.4954, 0.265, 0.9497], ["O", 0.5594, 0.2355, 0.4973], ["O", 0.5833, 0.497, 0.6543], ["Ca", 0.6643, 0.9636, 0.7817], ["Ca", 0.7912, 0.5604, 0.7621], ["O", 0.9345, 0.1646, 0.7451], ["Ca", 0.4799, 0.8591, 0.866], ["Mg", 0.1684, 0.9482, 0.9263], ["Ca", 0.9928, 0.7207, 0.5297], ["Ca", 0.8244, 0.2547, 0.7029], ["O", 0.9377, 0.4142, 0.8913], ["O", 0.0593, 0.2745, 0.5984]]}, "definitions": "The barrier for holes is the channel's valence edge less the insulator's, and that for electrons is the insulator's conduction edge less the channel's. By our own rule, the glass's valence edge passes over one filled level for every 20 anions, which in oxides usually puts it 0.2 to 0.7 eV under the highest, and with nitrogen can put it further. Its conduction edge passes over up to as many empty levels that are spread over fewer than ten atoms.", "run_times": ["r²SCAN and HSE06 on the channel's crystal in our DFT code (8 atoms): 91 s on 16 vCPUs (AMD EPYC).", "melt, quench and vibrations of the glass with PET-MAD, 6 runs (114 atoms): 2,491 to 3,576 s each on 4 vCPUs (AMD EPYC).", "r²SCAN relaxation of the glass in our DFT code, 6 runs (114 atoms): 143 to 1,750 s each on 16 vCPUs (AMD EPYC, Intel Xeon).", "levels of the glass in our DFT code, once with HSE06 and twice with dielectric-dependent PBE0, 6 runs (114 atoms): 460 to 734 s each on 16 vCPUs (AMD EPYC, Intel Xeon).", "melt and quench of the insulator on the channel with PET-MAD, 10 runs (258 atoms): 601 to 1,507 s each on 16 vCPUs (AMD EPYC, Intel Xeon).", "r²SCAN relaxation of the stack in our DFT code, 10 runs (258 atoms): 373 to 767 s each on 16 vCPUs (AMD EPYC, Intel Xeon)."]}